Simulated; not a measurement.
{"formula": "Cd4OS3", "space_group": "Pmn2_1", "property": "point defect", "of": {"defect": "S on Cd's site", "site": ["Cd", "2a", 0, 0.8214, 0.4485]}, "method": {"name": "r²SCAN supercell at one k-point, searched from several starting structures in PBEsol, corrected for its size, and set against HSE06's band edges", "program": "VASP 6.6.1, with our DFT code for the band edges and the permittivity, and pydefect 0.10.1 for the correction"}, "notes": ["O₂ is taken as no richer than at 1000 K and 1 bar, and all else is at 0 K.", "The remaining notes are on the crystal's structure and ground state.", "The gap of an oxide of Zn, Cd, In or tetravalent Sn in r²SCAN is often half the real one."], "caution": "Some of these results are doubtful; see the notes after them.", "values": {"host_band_gap_eV": 1.77, "stable_charges": [2, 1, 0], "transition_levels": [{"charges": "+2/+1", "above_valence_band_eV": 0.68, "below_conduction_band_eV": 1.09}, {"charges": "+1/0", "above_valence_band_eV": 0.87, "below_conduction_band_eV": 0.9}], "formation_energy_with_fermi_level_at_valence_band_top_eV": {"+2": 2.21, "+1": 2.9, "0": 3.77, "-1": 5.84, "-2": 7.7}, "formation_energy_with_fermi_level_in_mid_gap_eV": 3.77, "growth_for_these_energies": {"favours_the_defect": "most", "chemical_potentials_from_elements_at_0_K_eV": {"S": -1.0, "Cd": -0.61}, "in_equilibrium_with": ["the phases into which the crystal would decompose, in its place", "solid CdO from the Materials Project", "solid CdS from the Materials Project", "solid Cd₃O₂(SO₄) from OQMD"]}, "opposite_growth": {"chemical_potentials_from_elements_at_0_K_eV": {"S": -1.62, "Cd": 0.0}, "in_equilibrium_with": ["the phases into which the crystal would decompose, in its place", "elemental Cd", "solid CdS from the Materials Project"], "adds_to_formation_energy_eV": 1.23}, "unpaired_electrons": {"+2": 0, "+1": 1, "0": 0}, "capture_of_a_carrier": {"charge_before": 1, "captures": "electron", "zero_phonon_line_eV": 0.9, "relaxation_energy_eV": 0.7, "mean_phonon_energy_meV": 24, "huang_rhys_factor": null, "classical_barrier_to_nonradiative_capture_eV": 0.01, "emission_peak_if_radiative_eV": null, "emission_width_at_300_K_eV": null}}, "structure": {"cell": {"a": 8.03, "b": 6.96, "c": 6.507}, "sites": [["Cd", "2a", 0, 0.1262, 0], ["Cd", "2a", 0, 0.8214, 0.4485], ["Cd", "4b", 0.2285, 0.6793, 0.0023], ["O", "2a", 0, 0.8263, 0.1096], ["S", "2a", 0, 0.1543, 0.6091], ["S", "4b", 0.2465, 0.3294, 0.1117]], "relaxed_in": "r²SCAN", "starting_structure": "a calculated one from the Alexandria database"}, "ground_state": {"method": "r²SCAN", "program": "our DFT code", "energy_above_hull_meV_per_atom": 37, "magnetic_order": "none"}, "notes_on_the_results": {"notes": ["Charges from +4 to −2 were calculated, in a supercell of 48 atoms whose images lie 9.5 Å apart. There, at one mean-value k-point, away from Γ, VASP relaxed 29 defect structures with PBEsol, and then, with r²SCAN, the best at each charge that the defect held. A relaxation stops, often at its first step in the second functional, once it is predicted to gain under 4 meV more in the first or 8 meV in the second, and that gain is counted. One that runs out of steps may have up to 50 meV left. The size correction (after Kumagai and Oba) uses a static permittivity of 9.5 to 10.3 by axis. Of three sites it is on the one that is lowest at a charge of +4, by 0.21 and 0.30 eV in PBEsol. Its other charges were started only there, and on another site its levels may differ.", "Aligned by the mean electrostatic potential, HSE06's valence-band top lies 0.43 eV below r²SCAN's, and its conduction-band bottom 0.21 eV above r²SCAN's, whose gap is 1.13 eV with the supercell's settings. Unless it is said below, a deep level stays put while those edges move, so its depth changes by that edge's shift.", "No negative state was found to be stable in the gap (though the crossing (0/−1) lies only 0.30 eV inside the conduction band).", "At a charge of +2, it has 3 S at 2.07 to 2.10 Å, where Cd had 1 O at 2.21 Å and 3 S at 2.53 Å (of which 1 O is now 2.82 Å away), and lies 0.4 Å off the site. At a charge of +1, with one unpaired electron and 77% of the atoms' spin on two S, it has 2 S at 2.06 Å, where Cd had 1 O at 2.21 Å and 3 S at 2.53 Å (of which 1 O is now 2.79 Å away and 1 S is now 2.79 Å away), and lies 0.5 Å off the site. At a charge of 0, it has 2 S at 2.11 Å, where Cd had 1 O at 2.21 Å and 3 S at 2.53 Å (of which 1 O is now 2.66 Å away and 1 S is now 3.28 Å away), and lies 0.8 Å off the site.", "At a charge of −2 it or the atoms near it can rearrange, but the best such structure that was found misses being stable by 0.39 eV where it comes nearest: it has 1 S at 2.06 Å, where Cd had 1 O at 2.21 Å and 3 S at 2.53 Å (of which 1 O is now 3.33 Å away and 2 S are now 3.21 to 3.66 Å away), and lies 1.8 Å off the site, and one S atom has moved 0.8 Å away from the defect's site.", "These energies put the crystal 37 meV per atom above its competing phases of other formulas, so it is taken as level with them, which narrows the chemical potentials' range or fixes them.", "At a charge of +1 the defect can capture an electron from the conduction-band bottom, which frees 0.90 eV. The atoms then move, by 11.7 amu^½ Å in mass-weighted distance, and give 0.70 eV to phonons, so the emission peaks at 0.19 eV. Of that relaxation, 0.14 eV is the correction for the cell's size, mostly for the ions' polarisation beyond it. The motion and its forces are only those within the cell. By the forces that set off that motion, the phonons' mean energy is 24 meV, and so the Huang–Rhys factor is 29. That makes the band 0.31 eV wide at half its height in the cold, and 0.46 eV at 300 K. The two states' parabolas cross 0.01 eV up, which is the classical barrier to capture without light. Any error in HSE06's gap passes into these energies. Stiff modes rule the phonons' mean energy, and far softer ones the atoms' motion, so that Huang–Rhys factor can't be trusted. By these energies so much of what the capture frees goes to phonons that it would hardly give light, so its peak and width are only for information. In our tests in GaN, this method's emission peaks were 0.15 to 0.9 eV too low.", "The charge +1 is stable by only 0.10 eV, which is within this method's error, so it may not be stable at all. Only the nearest neighbours are listed, so longer bonds may be left out."], "on_the_method": {"known_error": "This sort of defect wasn't checked systematically, but donors' levels deeper than 0.1 eV were 0.4 eV from measured ones on average, and anion vacancies' 0.6 eV; formation energies were 0.5 eV off for Schottky and Frenkel pairs, nearly all in halides, and a like calculation of neutral oxygen vacancies was 0.8 eV off."}}, "run_times": {"this_property": ["Our DFT code, r²SCAN single point (16 atoms, 36 k-points): 18 s on 4 vCPUs (AMD EPYC).", "Our DFT code, HSE06 single point (16 atoms, 54 k-points): 3.5 min on 16 vCPUs (AMD EPYC).", "Our DFT code, r²SCAN single point with band energies (16 atoms, 54 k-points, bands at 4 k-points): 21 s on 4 vCPUs (AMD EPYC).", "Our DFT code, r²SCAN DFPT Γ-point phonons, permittivity and Born charges with their ground state (16 atoms, 72 k-points, 336-point k-mesh for the density and further k-points of its own for the field's response): 6.7 min on 16 vCPUs (AMD EPYC).", "pydefect, finite-size charge corrections, 28 runs: 2 to 3 s each on 4 vCPUs, summing to 70 s.", "Its runs, timed or not, include those on the perfect crystal, and any on an element, but not those behind its hull of competing phases."]}}